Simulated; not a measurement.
{"formula": "In2O3", "space_group": "Ia-3", "property": "point defect", "of": {"defect": "interstitial Li"}, "method": {"name": "HSE06 supercell at one k-point, with the atoms relaxed from where r²SCAN left them after a search in PBEsol, and corrected for its size, with r²SCAN's changes of energy in a larger supercell of 160 atoms", "program": "VASP 6.6.1, with our DFT code for the band gap and the permittivities, and pydefect 0.10.1 for the correction", "known_error": "This sort of defect wasn't checked systematically, but donors' levels deeper than 0.1 eV were 0.3 eV from measured ones on average, and anion vacancies' 0.5 eV; those tests had no larger supercell and no relaxation in the hybrid."}, "notes": ["Charges from +1 to −1 were calculated, in a supercell of 80 atoms whose images lie 10.2 Å apart. There, at one mean-value k-point, away from Γ, VASP relaxed seven defect structures with PBEsol, and then, with r²SCAN, the best at each charge that the defect held. A relaxation stops, often at its first step in the second functional, once it is predicted to gain under 4 meV more in the first or 8 meV in the second, and that gain is counted. One that runs out of steps may have up to 50 meV left. The size correction (after Kumagai and Oba) uses a static permittivity of 10.5.", "Only its likeliest places were calculated, so a lower one may have been missed. Only the nearest neighbours are listed, so longer bonds may be left out.", "The remaining notes are on the crystal's structure and ground state.", "The gap of an oxide of Zn, Cd, In or tetravalent Sn in r²SCAN is often half the real one."], "caution": "Some of these results are doubtful; see the notes after them.", "structure": {"cell": {"a": 10.158}, "sites": [["In", "8a", 0, 0, 0], ["In", "24d", 0.2839, 0, 0.25], ["O", "48e", 0.0954, 0.1402, 0.6321]], "relaxed_in": "r²SCAN", "starting_structure": "a measured one from the Crystallography Open Database"}, "values": {"host_band_gap_eV": 2.6, "stable_charges": [1, 0], "transition_levels": [{"charges": "+1/0", "above_valence_band_eV": 2.57, "below_conduction_band_eV": 0.03, "kind": "shallow donor"}]}, "ground_state": {"method": "r²SCAN", "program": "our DFT code", "energy_above_hull_meV_per_atom": 0, "magnetic_order": "none"}, "notes_on_the_results": {"notes": ["VASP then relaxed the perfect cell and two of the defect's structures in HSE06, on the same lattice. The perfect cell's atoms hardly moved. The valence-band top is the perfect cell's highest level, moved by r²SCAN's step from its k-point to the true top, and the gap of 2.6 eV is HSE06's by our DFT code.", "With r²SCAN, VASP also relaxed the states that are stable or nearly so in a larger supercell, of 160 atoms whose images lie 14.4 Å apart, and corrected them likewise. That changed their energies by 0.00 eV at +1. HSE06 wasn't run in that cell, and its energies at those charges are given the same changes.", "As the Fermi level rises through the gap, the defect's charge goes from +1 to 0. (+1/0) is shallow: no deeper state of its electron was found, and a hydrogen-like model with a calculated band mass of 0.21 free-electron masses binds it by roughly 0.026 eV. No negative state was found to be stable in the gap.", "Counting from the valence-band top, the study from r²SCAN's energies, in the same gap, has (+1/0) shallow, about 0.026 eV from the conduction-band bottom by a hydrogen-like model.", "At a charge of +1, it has 4 O at 1.82 to 2.07 Å.", "In HSE06 some of the charge is in a band at a charge of 0, so that state is left out.", "The defect's own relaxation in HSE06 gained 0.01 eV at +1.", "These further numbers aren't settled. A state at a charge of 0 isn't counted, since some of the charge is in a band. If it is counted, then by HSE06's own states, at +1 and 0, (+1/0) lies 0.62 eV inside the conduction band. The energy of so spread an electron depends on the cell. At its one k-point, the perfect crystal's lowest empty level lies 0.94 eV above the conduction-band bottom, and the electron gains up to 0.12 eV by exchange with itself.", "A shallow level's depth isn't the hybrid's own, since the model takes its mass and permittivity from the study in r²SCAN. HSE06 often makes so wide a gap too narrow, by a few tenths of an eV or, in the widest, by over 2 eV, so levels may lie further from one edge or both than is given, and one just inside the true gap may be missed."]}, "run_times": {"this_property": ["Our DFT code, r²SCAN single point (40 atoms, 3×3×3 k-mesh): 7 s on 4 vCPUs (AMD EPYC).", "Our DFT code, HSE06 single point with band energies (40 atoms, 3×3×3 k-mesh, bands at 4 k-points): 1.7 min on 32 vCPUs (AMD EPYC).", "Our DFT code, r²SCAN single point with band energies (40 atoms, 32 k-points, bands at 4 k-points): 18 s on 4 vCPUs (AMD EPYC).", "Our DFT code, r²SCAN DFPT Γ-point phonons, permittivity and Born charges with their ground state (40 atoms, 3×3×3 k-mesh, 3×3×3 k-mesh for the density and further k-points of its own for the field's response): 2.6 min on 16 vCPUs (AMD EPYC).", "pydefect, finite-size charge corrections, 9 runs: 2 s each on 4 vCPUs, summing to 18 s.", "Its runs, timed or not, include those on the perfect crystal, and the semilocal search for the defect's structures."]}}